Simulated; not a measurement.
{"formula": "Nb2PtSe4S2", "space_group": "C2/m", "property": "Bader charges", "method": {"name": "r²SCAN+rVV10, with Bader's analysis of the density", "program": "our DFT code", "known_error": "In our tests on over 100 crystals, our DFT code's and VASP's mean charges of an element differed by 0.01 e in the median, and by about 0.3 e at most, in perchlorates, where our DFT code's match a calculation with all the electrons."}, "notes": ["A Bader charge is not an oxidation state: in a salt it's usually smaller, and in an alloy it also counts how the atoms share the space.", "Our own script averages the atoms' charges, and gives any maximum of the density on a bond between two like atoms of a non-metal or metalloid to those atoms.", "Electrons between the atoms, as in an electride, count as an atom's unless the density has a maximum there.", "The values leave out spin–orbit coupling."], "values": {"mean_charges_e": {"Pt": -0.06, "Nb": 1.79, "Se": -0.47, "S": -0.82}, "mean_basin_volumes_Å3": {"Pt": 20.4, "Nb": 12.4, "Se": 25.0, "S": 24.0}}, "structure": {"cell": {"a": 12.566, "b": 3.359, "c": 10.301, "beta": 117.26}, "sites": [["Pt", "2a", 0, 0, 0], ["Nb", "4i", 0.3169, 0, 0.7035], ["Se", "4i", 0.0069, 0, 0.2419], ["Se", "4i", 0.2191, 0, 0.1268], ["S", "4i", 0.3311, 0, 0.4587]], "relaxed_in": "r²SCAN+rVV10", "starting_structure": "a calculated one from the Open Quantum Materials Database"}, "ground_state": {"method": "r²SCAN+rVV10", "program": "our DFT code", "energy_above_hull_meV_per_atom": 30, "magnetic_order": "none"}, "run_times": {"this_property": ["Our DFT code, r²SCAN+rVV10 single point with Bader charges (9 atoms, 480 k-points): 15 s on 16 vCPUs (AMD EPYC)."]}}